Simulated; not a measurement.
{"formula": "Mg3Ga", "space_group": "I4/mmm", "property": "electric field gradients and quadrupole couplings", "method": {"name": "r²SCAN", "program": "dft", "known_error": "In our tests on 74 crystals, 83 quadrupole couplings of various elements lay typically 10% from the measured ones, and within 25% four times in five, though small ones can be far off."}, "notes": ["The gradients are for atoms at rest. Vzz is the tensor's principal value of largest size. A coupling is the size of eQVzz/h, for the isotope's tabulated quadrupole moment Q (Stone, IAEA, INDC(NDS)-0833, 2021). A site's number counts its element's sites in the structure's order."], "caution": "Some of these results are doubtful; see the notes after them.", "values": {"sites": {"Mg1": {"Vzz_1e21_V_per_m2": -0.48, "asymmetry": 0.0, "isotope": "25Mg", "quadrupole_coupling_size_MHz": 2.31, "highest_NQR_line_MHz": 0.693}, "Mg2": {"Vzz_1e21_V_per_m2": 0.24, "asymmetry": 0.0, "isotope": "25Mg", "quadrupole_coupling_size_MHz": 1.16, "highest_NQR_line_MHz": 0.348}, "Ga": {"Vzz_1e21_V_per_m2": 2.47, "asymmetry": 0.0, "Vzz_axis": "along c", "isotope": "69Ga", "quadrupole_coupling_size_MHz": 10.2, "highest_NQR_line_MHz": 5.1}}}, "structure": {"cell": {"a": 4.319, "c": 8.694}, "sites": [["Mg", "2a", 0, 0, 0], ["Mg", "4d", 0, 0.5, 0.25], ["Ga", "2b", 0, 0, 0.5]], "relaxed_in": "r²SCAN", "starting_structure": "a calculated one from the Alexandria database"}, "ground_state": {"method": "r²SCAN", "program": "dft", "energy_above_hull_meV_per_atom": 62, "magnetic_order": "none"}, "notes_on_the_results": {"notes": ["By Löwdin's projections, Ga's p orbital along the axis of Vzz holds 1.16 electrons, and the two across it 1.19 each on average. These counts move charge from anions to cations, so they compare only between sites with like neighbours, and to about 0.03 electron. In our tests an imbalance of under 0.2 electron followed the gradient poorly.", "At Mg1 and Mg2, a coarser mesh of k-points may change the gradient by up to a quarter, or by 0.04 × 10²¹ V/m² where it is small.", "The remaining notes are on the crystal's structure and ground state.", "The crystal's relaxation began in space group Fmmm with 4 atoms in the primitive cell, and ended within 0.03 Å of the higher symmetry of space group I4/mmm.", "Another structure of this formula, one built by analogy with a form of Mg₃In, in space group R-3m, lies 27 meV per atom below the crystal."]}, "run_times": {"this_property": ["r²SCAN single point with electric field gradients (4 atoms, 12,800 k-points): 19 s on 16 vCPUs (Intel Xeon).", "r²SCAN single point with electric field gradients (4 atoms, 4,800 k-points): 14 s on 4 vCPUs (AMD EPYC).", "r²SCAN single point (4 atoms, 15×15×15 k-mesh): 14 s on 4 vCPUs (AMD EPYC).", "Together these used 6.9 vCPU-minutes."]}}